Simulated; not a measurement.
{"formula": "Ag2BeSnSe4", "space_group": "I-4", "property": "surface energy and band edges", "of": {"face": "(1 0 3)", "terminations": ["Se, with Sn at 0.61 Å beneath it as cut", "Ag, with Se at 0.20 Å and Ag at 0.77 Å beneath it as cut"]}, "method": {"name": "r²SCAN+rVV10 on a slab, with HSE06 for the band edges that are marked so", "program": "dft", "known_error": "We haven't tested such a face's values against measurement."}, "notes": ["The cut breaks 4.8 Ag–Se (2.63 to 2.65 Å), 3.2 Be–Se (2.23 Å) and 1.6 Sn–Se (2.56 Å) bonds per nm², for the two new faces together.", "The slab's two sides differ, so its energy and stress are their means, and any pair of numbers is in the order of the terminations.", "The slab is bare and stoichiometric. A learned potential (PET-OMat) chose its cut and starting positions, from which r²SCAN+rVV10 relaxed it, with its middle held. A reconstruction may have been missed.", "The values leave out spin–orbit coupling.", "The remaining notes are on the crystal's structure and ground state.", "r²SCAN+rVV10 puts Cu's and Ag's filled d levels too high, so such a compound's gap is typically 0.6 to 1.1 eV too narrow, and can close."], "caution": "Some of these results are doubtful; see the notes after them.", "values": {"mean_surface_energy_J_per_m2": 0.59, "ionisation_energy_eV": null, "electron_affinity_eV": null, "mean_tensile_surface_stress_averaged_over_directions_N_per_m": 0.6, "outer_atoms_move_out_from_slab_middle_A": [{"Se": 0.28}, {"Ag": -0.87}]}, "structure": {"cell": {"a": 5.965, "c": 10.844}, "sites": [["Ag", "2a", 0, 0, 0], ["Ag", "2c", 0, 0.5, 0.25], ["Be", "2b", 0, 0, 0.5], ["Sn", "2d", 0, 0.5, 0.75], ["Se", "8g", 0.2159, 0.227, 0.6127]], "relaxed_in": "r²SCAN+rVV10", "starting_structure": "a calculated one from the Alexandria database", "slab": {"atoms": 48, "thickness_A": 18.5, "surface_cell": {"a": 5.96, "b": 10.88, "gamma": 105.9}}}, "ground_state": {"method": "r²SCAN+rVV10", "program": "dft", "energy_above_hull_meV_per_atom": 15, "magnetic_order": "none"}, "notes_on_the_results": {"notes": ["Once relaxed, the slab seems to have an electric field inside, which tilts its levels from one face to the other. So its levels are unreliable, and aren't given as values.", "Another cut of this face, which the learned potential puts about as low or lower, wasn't calculated to the end or failed a check."]}, "run_times": {"this_property": ["The learned potential PET-OMat, first guess at the structure, which DFT may not use (8 atoms): 9 s on 4 vCPUs (AMD EPYC).", "The learned potential PET-OMat, screening and relaxations of candidate slabs, 5 runs (at most 128 atoms): from 67 s (1 face) to 9.0 min (14 faces) on 16 vCPUs, summing to 14 min.", "r²SCAN+rVV10 single point, 45 runs: from 13 s (16 atoms, 85 k-points) to 32 min (144 atoms, 20 k-points, cell with vacuum) on 16 vCPUs, summing to 2.9 h.", "r²SCAN+rVV10 single point, 4 runs (8 atoms): from 38 s (200 k-points) to 51 s (175 k-points) on 4 vCPUs (Intel Xeon), summing to 2.9 min.", "r²SCAN+rVV10 relaxation in a fixed cell, 7 runs (cell with vacuum): from 58 s (24 atoms, 36 k-points, 4 steps) to 4.6 min (72 atoms, 8 k-points, 8 steps) on 16 vCPUs (Intel Xeon), summing to 18 min.", "HSE06 single point with band energies (8 atoms, 75 k-points, bands at 2 k-points): 45 s on 16 vCPUs (Intel Xeon).", "r²SCAN+rVV10 single point with band energies, 2 runs (8 atoms, bands at 1 k-point): 13 s (75 k-points) and 14 s (5×5×5 k-mesh) on 4 vCPUs (Intel Xeon).", "r²SCAN+rVV10 single point with band energies, 2 runs (bands at 22 k-points, cell with vacuum): 2.6 min (48 atoms, 15 k-points) and 6.0 min (72 atoms, 10 k-points) on 16 vCPUs (Intel Xeon).", "HSE06 single point, 3 runs (cell with vacuum): from 1.8 min (24 atoms, 9 k-points) to 3.1 min (48 atoms, 3 k-points) on 16 vCPUs (Intel Xeon), summing to 7.7 min.", "Together these used 59 vCPU-hours.", "These runs were for 10 cuts of its faces together."]}}